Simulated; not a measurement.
{"material": "amorphous In₈₁Mg₁₉ oxide", "family": "amorphous oxide semiconductors", "design": {"base": "In", "second": "Mg", "second_percent": 19, "third": null, "third_percent": 0, "fourth": null, "fourth_percent": 0}, "nominal_atomic_percent": {"In": 33.68, "Mg": 7.9, "O": 58.42}, "method": "The learned potential PET-MAD-S 1.6 cooled 6 melts of about 101 atoms (starting temperature 3100 to 3500 K) at 67 to 210 K/ps, with its pressure corrected to DFT's, to 45% of their starting temperature, and then to 300 K in a few ps. r²SCAN+rVV10 then relaxed each glass's atoms and volume at 0 K. Springs kept the hot anions from pairing. So fast a quench leaves more disorder than a real glass has, and the composition may really crystallise or unmix. VASP then calculated the cells in r²SCAN+rVV10 at one k-point, without spin. A cell counts as relaxed if no force is over 0.15 eV/Å. A learned potential proposes how the ions follow a strain or a field, and directions in which it slides are pinned. That can leave one cell's modulus a fifth too high. The moduli are Voigt's averages, an upper bound. Neighbours are counted within 1.32 times the cation's usual distance to its three nearest anions, and their means are over the cations. The mean bond length averages each kind of bond's median. The formation energy is from the elements' crystals and molecules, whose runs had their own cutoff and k-meshes, with no correction. The electrons' responses are plain r²SCAN's. ε∞ is from our DFT code, by perturbation theory on a 3×3×3 mesh, with the cells as VASP had relaxed them. The ions' part of κ is VASP's, with Born charges from a finite field at one k-point. The spectrum is VASP's, of independent electrons on a 3×3×3 mesh, with the empty bands raised by HSE06's shift. Tauc's line is fitted where α is 30,000 to 200,000 per cm, and no gap is given where it ends well below the cells' lowest transitions. The index is at 633 nm, from our DFT code's ε∞, with that spectrum's dispersion.", "check_against_measurements": {"summary": "Against measurements on dense films and bulk glasses of oxides and oxynitrides, this method's mean error, and its root-mean-square error in a change, were: density 1% low and 5% (45 cases); Young's modulus 18% low and 21% (29 cases); index 1% high and 3% (34 cases); dielectric constant κ 3% low and 37% (76 cases); Tauc gap 13% low and 23% (31 cases, and 1 with no value). Over amorphous materials of all sorts, they were 1% high and 2% for 50 bond lengths, and 1% high and 13% for 53 coordination numbers. No formation energy or thermal conductivity was compared. Those cases had ε∞ from VASP's finite field at one k-point, so the index and κ with our DFT code's ε∞ haven't been compared with measurements.", "properties": {"density": {"bar": "met", "least_change_taken_as_resolved": "12%"}, "Young's modulus": {"bar": "missed, with an error in a change of 21% (23% among films), against a bar of 11% and 64% for predicting no change", "least_change_taken_as_resolved": "26%"}, "refractive index": {"bar": "missed, with an error in a change of 4.1% among films, against a bar of 3.5% and 19% for predicting no change", "least_change_taken_as_resolved": "7%"}, "dielectric constant κ": {"bar": "missed, with an error in a change of 37% (45% among films), against a bar of 15% and 90% for predicting no change", "least_change_taken_as_resolved": "57%"}, "mean bond length": {"bar": "missed, with an error in a change of 2.7% among films, against a bar of 2% and 22% for predicting no change", "least_change_taken_as_resolved": "4%"}, "mean coordination number": {"bar": "missed, with an error in a change of 13% (15% among films), against a bar of 10% and 69% for predicting no change", "least_change_taken_as_resolved": "17%"}}}, "density_g_per_cm3": {"mean": 6.395, "standard_error": 0.029, "cells": 6}, "youngs_modulus_gpa": {"mean": 109.814, "standard_error": 6.457, "cells": 5}, "refractive_index": {"mean": 2.14, "standard_error": 0.002, "cells": 4}, "static_dielectric_constant": {"mean": 15.688, "standard_error": 0.59, "cells": 4}, "mean_coordination": {"mean": 5.464, "standard_error": 0.04, "cells": 6}, "mean_bond_length_angstrom": {"mean": 2.14, "standard_error": 0.004, "cells": 6}, "formation_energy_ev_per_atom": {"mean": -1.949, "standard_error": 0.008, "cells": 6}, "reuss_lower_bound_on_youngs_modulus_gpa": 93.707, "neighbours": {"In": {"O": {"number": 5.559, "median_distance_angstrom": 2.159}}, "Mg": {"O": {"number": 5.062, "median_distance_angstrom": 2.05}}, "O": {"In": {"number": 3.203, "median_distance_angstrom": 2.159}, "Mg": {"number": 0.686, "median_distance_angstrom": 2.05}}}, "notes_on_the_results": {"remarks": ["1 of the 6 melts showed Bragg peaks at first, and ended amorphous only when cooled again, faster.", "Cell 2 gave no elastic constants. They came out unstable, which this method's noise can cause.", "HSE06's highest filled and lowest empty levels at Γ, which may be a defect's, lie 2.26, 2.33, 2.29, 1.89 eV apart in the cells. It puts the six levels on each side of the gap 1.05 eV further apart, on average, than r²SCAN does.", "No Tauc gap is given, since the fitted line ends below the cells' lowest transitions.", "The cells' own indices are 2.134, 2.143, 2.144, 2.141, and those cells' mean density is 6.412 g/cm³."]}, "run_times": ["melt and quench on the learned potential PET-MAD-S 1.6, 6 runs (101 atoms): 5,435 to 9,519 s each on 4 vCPUs (Intel Xeon).", "r²SCAN response to a field in our DFT code, 4 runs (101 atoms): 26 to 29 s each on one H100."]}